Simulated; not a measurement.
{"formula": "Ba3ZnTa2O9", "space_group": "P-3m1", "property": "Seebeck coefficient against doping and temperature", "of": {"carriers": "electrons"}, "method": {"name": "Boltzmann equation at a constant relaxation time, on r²SCAN's bands with spin–orbit coupling", "program": "The DFT code and BoltzTraP2 26.3.1", "known_error": "In our only tests with gaps over 1 eV in r²SCAN, on three oxides and TiCoSb, whose gaps reach 2.2 eV, it fell short of all 14 measured coefficients, typically by a third."}, "notes": ["BoltzTraP2 interpolated the bands from 128 k-points that symmetry leaves distinct, and misses further points near the edges by about 3 meV.", "Each mass is that of one parabolic band with as many electrons and the same conductivity or Seebeck coefficient.", "The values without an axis are for grains of all orientations side by side.", "While one sign of carrier conducts, the coefficient depends on how the relaxation time changes with energy, and not on its length. The second set of values has scattering in proportion to the density of states, which in doped crystals missed measurements by more, nearly always falling short, and sometimes had the wrong sign.", "Doping only moves the Fermi level in the static crystal's bands, which is crude at 10²¹ per cm³. Phonon drag and polarons are left out, and whether the crystal can be so doped or so heated isn't calculated.", "The remaining notes are on the crystal's structure and ground state.", "In a wide-gap oxide of Ti, V, Nb, Ta, Mo or W, the gap in r²SCAN is typically 0 to 15% below the measured edge of absorption, by our tests.", "With spin–orbit coupling a gap in r²SCAN is usually too narrow, so it needn't be nearer the real one than the gap without."], "structure": {"cell": {"a": 5.784, "c": 7.115}, "sites": [["Ba", "1a", 0, 0, 0], ["Ba", "2d", "1/3", "2/3", 0.3384], ["Zn", "1b", 0, 0, 0.5], ["Ta", "2d", "1/3", "2/3", 0.8245], ["O", "3e", 0.5, 0, 0], ["O", "6i", 0.1724, 0.8276, 0.6765]], "relaxed_in": "r²SCAN", "starting_structure": "a calculated one from the Materials Project"}, "values": {"net_doping_per_cm3": [1e+18, 1e+19, 1e+20, 1e+21], "seebeck_coefficient_microvolt_per_K": {"300 K": [-495, -300, -136, -79], "600 K": [-636, -440, -259, -135], "900 K": [-727, -530, -338, -175]}, "seebeck_coefficient_with_scattering_by_density_of_states_microvolt_per_K": {"300 K": [-425, -232, -69, -13], "600 K": [-528, -331, -146, -39], "900 K": [-604, -407, -216, -79]}, "seebeck_coefficient_by_axis_microvolt_per_K": {"a": {"300 K": [-495, -301, -137, -80], "600 K": [-639, -442, -261, -139], "900 K": [-732, -534, -343, -180]}, "c": {"300 K": [-492, -298, -134, -71], "600 K": [-627, -431, -248, -119], "900 K": [-708, -511, -318, -152]}}, "conductivity_over_relaxation_time_1e18_per_ohm_m_s": {"300 K": [0.026, 0.26, 2.3, 17], "600 K": [0.021, 0.21, 2.0, 17], "900 K": [0.018, 0.18, 1.7, 15]}, "conductivity_over_relaxation_time_by_axis_1e18_per_ohm_m_s": {"a": {"300 K": [0.031, 0.3, 2.7, 21], "600 K": [0.025, 0.25, 2.4, 20], "900 K": [0.021, 0.21, 2.1, 19]}, "c": {"300 K": [0.017, 0.17, 1.5, 11], "600 K": [0.013, 0.13, 1.3, 9.7], "900 K": [0.011, 0.11, 1.0, 8.5]}}, "fermi_level_above_the_conduction_band_bottom_eV": {"300 K": [-0.08, -0.02, 0.06, 0.22], "600 K": [-0.24, -0.12, 0.01, 0.19], "900 K": [-0.43, -0.25, -0.06, 0.15]}, "conductivity_mass_in_electron_masses": {"300 K": [1.1, 1.1, 1.2, 1.6], "600 K": [1.3, 1.3, 1.4, 1.7], "900 K": [1.6, 1.6, 1.6, 1.8]}, "seebeck_mass_in_electron_masses": {"300 K": [1.0, 1.0, 1.2, 2.7], "600 K": [1.5, 1.5, 1.7, 2.6], "900 K": [2.0, 2.0, 2.1, 2.6]}, "highest_power_factor_over_relaxation_time_1e10_W_per_m_K2_s": {"300 K": 11, "600 K": 30, "900 K": 47}, "doping_at_that_power_factor_per_cm3": {"300 K": 1e+21, "600 K": 1e+21, "900 K": 1e+21}, "seebeck_coefficient_at_that_power_factor_microvolt_per_K": {"300 K": -79, "600 K": -135, "900 K": -175}, "with_a_coefficient_of_at_least_100_microvolt_per_K": {"highest_power_factor_over_relaxation_time_1e10_W_per_m_K2_s": {"300 K": 5.3}, "doping_at_that_power_factor_per_cm3": {"300 K": 3e+20}, "seebeck_coefficient_at_that_power_factor_microvolt_per_K": {"300 K": -100}}, "gap_of_these_bands_eV": 3.87}, "ground_state": {"method": "r²SCAN", "program": "dft", "energy_above_hull_meV_per_atom": 0, "magnetic_order": "none"}, "notes_on_the_results": {"notes": ["The bands have a gap of 3.87 eV, against a gap of 3.99 eV without spin–orbit coupling.", "Within 0.3 eV of their bottom, the conduction bands have minima at Γ (one valley) and at Γ (one valley, 0.16 eV higher).", "The highest power factor is sought among the dopings of 10¹⁷ to 10²¹ per cm³ that give the coefficient the carriers' own sign, and leave the Fermi level within 0.5 eV of the gap. At 300, 600 and 900 K it is still rising at one of those limits. At 300 K its coefficient is under 100 μV/K in size, so the carriers' own conduction of heat would leave a poor thermoelectric."]}, "run_times": {"this_property": ["r²SCAN+SOC single point with band energies, 2 runs (15 atoms, 4×4×4 k-mesh): 10 s (bands at 31 k-points) and 25 s (bands at 133 k-points) on 16 vCPUs (AMD EPYC).", "BoltzTraP2, band interpolation and Boltzmann transport (15 atoms, 16 bands, 128 irreducible k-points): 7 s on 4 vCPUs (AMD EPYC).", "BoltzTraP2, band interpolation and search for valleys (15 atoms, 16 bands, 128 irreducible k-points): 3 s on 4 vCPUs (AMD EPYC).", "Together these used 10 vCPU-minutes."]}}